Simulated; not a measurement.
{"formula": "TiNb2Au", "space_group": "P4/mmm", "property": "Mössbauer parameters", "of": {"nucleus": "197Au"}, "method": {"name": "r²SCAN", "program": "dft", "known_error": "Those of linear gold(I) were 11 to 38% too small, and those of square-planar gold(III) up to 1.9 mm/s off, most of all where the measured one is near zero."}, "notes": ["Spin–orbit coupling is left out, which can move the gradients at and beside Au. In our tests it moved some heavy elements' by next to nothing, and Bi's in Bi₂Se₃ by over half.", "The line was fitted to shifts from −1.47 to +2.45 mm/s, so one outside that range may be further off."], "caution": "The crystal's structure or ground state is in some doubt; see the notes after the results.", "values": {"sites": {"Au": {"isomer_shift_mm_per_s": null, "quadrupole_splitting_mm_per_s": -0.52, "Vzz_1e21_V_per_m2": -4.93, "asymmetry": 0, "Vzz_axis": "along c"}}}, "structure": {"cell": {"a": 3.904, "c": 4.539}, "sites": [["Ti", "1a", 0, 0, 0], ["Nb", "2e", 0, 0.5, 0.5], ["Au", "1c", 0.5, 0.5, 0]], "relaxed_in": "r²SCAN", "starting_structure": "a calculated one from the Alexandria database"}, "ground_state": {"method": "r²SCAN", "program": "dft", "energy_above_hull_meV_per_atom": 100, "magnetic_order": "none"}, "notes_on_the_results": {"notes": ["The parameters are for atoms at rest. Velocities are for the γ ray of 77.3 keV. The splitting has the sign of eQVzz, for the ground level's tabulated quadrupole moment Q of +547 mb (Stone, IAEA, INDC(NDS)-0833, 2021).", "At Au the isomer shift comes out as +5.09 mm/s.", "By Löwdin's projections in the DFT code, Au's d orbitals hold 9.44 electrons, and dxy + dx²−y² − (dxz + dyz)/2 − dz² is 0.00, with z along the axis of Vzz. These counts move charge from anions to cations, so they compare only between sites with like neighbours, and to about 0.03 electron. A positive imbalance makes Vzz more positive, but uneven p orbitals, which aren't counted, often outweigh it.", "The isomer shift is against a source in Pt, from the density at the nucleus by a straight line that is fitted to the measured shifts of 12 sites. It misses those by nearly a fifth of their range, so the shift isn't given as a value.", "The remaining notes are on the crystal's structure and ground state.", "Another structure of this formula, one from our own calculations in space group Ama2, lies 99 meV per atom below the crystal."]}, "run_times": {"this_property": ["r²SCAN single point with electric field gradients (4 atoms, 14,400 k-points): 1.9 min on 4 vCPUs (Intel Xeon).", "r²SCAN single point with electric field gradients on a coarser k-mesh as a check (4 atoms, 5,780 k-points): 41 s on 4 vCPUs (Intel Xeon).", "r²SCAN single point (4 atoms, 2,880 k-points): 24 s on 4 vCPUs (Intel Xeon).", "Together these used 12 vCPU-minutes."]}}